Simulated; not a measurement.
{"series": "Guests making the same hops into vacancies of amorphous Ti₃₅Al₁₅N₅₀, in which only the guest changes", "guest": "Pd", "host": "amorphous Ti₃₅Al₁₅N₅₀", "what": "One Pd atom on a site of Ti, hopping into a vacancy of that site's element beside it. A real glass needn't diffuse by vacancies, which can close up, above all when it's warm.", "method": "Plane-wave PAW DFT in our DFT code, in neutral cells at the host's own lattice, with a Gaussian smearing of 0.1 eV and no vibrational terms. r²SCAN relaxed the atoms to about 0.025 eV/Å, and ran climbing-image elastic bands to 0.06, at the one k-point (¼, ¼, ¼) and without the program's default test that a top has only one unstable direction. Its energies are single points with a search for lower electronic states, on a shifted 2×2×2 mesh, with a smooth cutoff centred on 510 eV, and are extrapolated to no smearing. PBEsol and RPBE have the same structures, scaled to the host's volume in that functional, with no relaxation or search of their own, so a very low barrier can come out negative. They start from r²SCAN's state, or for a foreign guest from V to Ni afresh, with a moment on it.", "search": "The learned potential PET-MAD-S 1.6 tried 24 random vacancies, each with up to three of its nearest like atoms. 23 stayed open at both ends of a hop with a barrier, and each took its easiest such hop. r²SCAN ran 12 of them for the host's own atom, and these are among those that it confirmed. So they aren't a fair sample of all its sites, and probably favour that atom over a guest. A guest starts from that atom's band. The potential also relaxed three bowed paths for it, and r²SCAN ran the lowest that went another way, if that was about as low. Other neighbours' hops, and the vacancy's way back round the guest, weren't tried.", "definitions": "The substitution energy is that of exchanging a host atom for the guest, with both elements as reservoirs. It and the binding count from any lower state to which the host relaxed once its atom was put back (host_settled_by_eV). A vacancy's formation energy is against its own element too. The binding is positive where the guest makes the vacancy cheaper to form. The barrier is the path's top over its start. The activation over the host's own atom is the guest's barrier, less that atom's on the same hop and less the binding. An element's reference is its crystal, relaxed in each functional: face-centred cubic Pd (μB an atom: 0.4 in r²SCAN, 0.2 in PBEsol, 0.4 in RPBE, though the real metal is no magnet); hexagonal close-packed Ti. A rate is (kT/h) exp(−barrier/kT), with that prefactor assumed, for a guest that is already at the start. It ignores the hop back, and so is no rate of diffusion. Neighbours lie within 0.45 Å of the sum of the two covalent radii. Charges and volumes are Bader's, and are null where the program warned of unstable basins at or beside the guest, and for Be, whose charges proved erratic. Moments are Hirshfeld's, and in a host that is otherwise no magnet a small one on the cell alone may be an artefact. atoms_near lists those within 3.6 Å of the guest, by their x, y and z from it in Å. band is at the one k-point, and gives each image's distance of the guest from its start in Å, and its energy in eV. Of the other bands, an unfinished one was usually stopped as too high, so its top is no saddle, and one to no well ends under 0.05 eV below its top. band's_warnings are the program's own codes. estimated_change_at_a_relaxed_volume_eV comes from the pressures and the bulk modulus, and isn't included in any value.", "lab_check": "This sort of host hasn't been checked. In metallic glasses, changes between guests in the main method's mean activation over the host's own atom missed those in measured activation energies of diffusion by 105% of their size.", "known_errors": "Sites differ, and one guest's barriers in one host scatter by a median 60% of their mean. A missed path leaves a barrier too high. Twice as many bowed paths from another seed moved 48 barriers by a mean of 0.000 eV (0.0% of their mean size). Going from the one k-point to the mesh moved 1309 barriers of voids and vacancies by a mean of 0.05 eV (5% of their mean size), and a 3×3×3 mesh then moved 16 voids' barriers by a mean of 0.02 eV (1% of their mean size). VASP's r²SCAN, on the same structures, differed from 23 barriers by a mean of 0.005 eV (0.5% of their mean size). The test of a top's order left 13 voids' barriers unchanged, 12 of them in metallic glasses. Three more, in trial cells of nitrides, gave no comparison, as the repeat found a lower start. No larger cell was tried.", "the_host": {"cells": "3 periodic cells with no surface, chosen from four or five for a low energy and no strong Bragg peak, though so small a cell can be partly ordered or demixed. Learned potentials quenched them from the melt (NEP89, under 1 GPa, at about 400 K/ps; PET-MAD-S 1.6 at about 200 K/ps), with springs to keep hot anions from pairing. The learned PET-MAD-S 1.6 annealed each briefly and kept whichever of 430 or more local disturbances, swaps of unlike atoms among them, lowered it, and r²SCAN relaxed it to about zero stress. Such a glass can still settle further, and a deposited film can be more porous, less pure or crystalline.", "atoms_in_a_cell": {"Al": 18, "N": 60, "Ti": 42}, "in_r²SCAN_without_spin": {"density_g_cm3": 4.16, "one_cell's_rough_bulk_modulus_GPa": 170, "states_at_the_Fermi_level_per_eV_and_atom": 0.29, "mean_Bader_charges_e": {"Al": 2.34, "N": -1.94, "Ti": 1.77}}}, "over_the_hops": {"on_Ti_sites": {"substitution_energy_eV": {"count": 4, "mean": {"r²SCAN": 2.9, "PBEsol": 3.1, "RPBE": 2.64}, "r²SCAN's_range": [2.05, 3.97], "r²SCAN's_standard_error": 0.4, "methods'_agreement_beyond_0.05_eV": {"on_each_member's_sign": {"agree": 4, "disagree": 0}, "on_each_pair's_order": {"agree": 5, "disagree": 0, "too_close_to_tell": 1}}}, "binding_to_the_vacancy_eV": {"count": 1, "mean": {"r²SCAN": -0.23, "PBEsol": -0.26, "RPBE": -0.21}, "methods'_agreement_beyond_0.05_eV": {"on_each_member's_sign": {"agree": 1, "disagree": 0}}}, "barrier_eV": {"count": 3, "mean": {"r²SCAN": 0.64, "PBEsol": 0.54, "RPBE": 0.57}, "r²SCAN's_range": [0.23, 1.07], "r²SCAN's_standard_error": 0.24, "methods'_agreement_beyond_0.05_eV": {"on_each_member's_sign": {"agree": 3, "disagree": 0}, "on_each_pair's_order": {"agree": 3, "disagree": 0}}}, "activation_over_the_host's_own_atom_eV": {"count": 1, "mean": {"r²SCAN": 0.15, "PBEsol": 0.09, "RPBE": 0.07}, "methods'_agreement_beyond_0.05_eV": {"on_each_member's_sign": {"agree": 1, "disagree": 0}}}}}, "hops": [{"hop": 1, "cell": 1, "between_sites_of": "Ti", "left_the_site": "With no vacancy beside it, the guest slid 1.1 Å off the site.", "doubts": ["Some of these results are doubtful; see the notes after them."], "barrier_eV": {"r²SCAN": 0.23, "PBEsol": 0.23, "RPBE": 0.23}, "end_over_start_eV": {"r²SCAN": -0.04, "PBEsol": 0.05, "RPBE": 0.02}, "substitution_energy_eV": {"r²SCAN": 2.05, "PBEsol": 2.42, "RPBE": 1.94}, "binding_to_the_vacancy_eV": {"r²SCAN": -0.23, "PBEsol": -0.26, "RPBE": -0.21}, "activation_over_the_host's_own_atom_eV": {"r²SCAN": 0.15, "PBEsol": 0.09, "RPBE": 0.07}, "barrier_of_the_host's_own_atom_eV": {"r²SCAN": 0.31, "PBEsol": 0.4, "RPBE": 0.37}, "vacancy's_formation_energy_with_no_guest_eV": {"r²SCAN": 3.22, "RPBE": 2.9}, "log10_of_the_hop's_rate_per_s": {"100 °C": {"r²SCAN": 9.8, "PBEsol": 9.8, "RPBE": 9.8, "spread": 0.0}, "400 °C": {"r²SCAN": 11.4, "PBEsol": 11.5, "RPBE": 11.5, "spread": 0.1}}, "in_r²SCAN": {"with_no_vacancy": {"distance_from_the_site_Å": 1.1, "neighbours": {"Al": {"count": 1, "shortest_Å": 2.64, "mean_Å": 2.64}, "N": {"count": 4, "shortest_Å": 2.31, "mean_Å": 2.38}, "Ti": {"count": 4, "shortest_Å": 2.6, "mean_Å": 2.7}}, "charge_e": -0.17, "volume_Å³": 18.8, "moment_μB": 0.0}, "at_the_start": {"neighbours": {"Al": {"count": 1, "shortest_Å": 3.02, "mean_Å": 3.02}, "N": {"count": 2, "shortest_Å": 2.03, "mean_Å": 2.13}, "Ti": {"count": 6, "shortest_Å": 2.88, "mean_Å": 3.06}}, "charge_e": 0.01, "volume_Å³": 21.1, "moment_μB": 0.0, "atoms_near": "N 0.15 1.48 1.38; N -0.74 -1.81 -1.09; N -0.47 -1.57 2.19; N 2.61 -0.61 1.01; Ti -1.07 -2.60 0.63; Ti 2.01 1.21 1.68; Ti -0.40 0.27 2.95; Al -0.20 -1.13 -2.80; Ti 0.74 2.16 -2.06; N -3.06 0.52 -0.45; N 0.84 0.37 -3.02; Ti 1.50 -1.66 2.32; Ti 3.19 0.55 -0.55; N -1.16 2.51 -1.96; Al -2.39 1.00 -2.21"}, "at_the_top": {"neighbours": {"Al": {"count": 1, "shortest_Å": 2.9, "mean_Å": 2.9}, "N": {"count": 3, "shortest_Å": 2.05, "mean_Å": 2.25}, "Ti": {"count": 5, "shortest_Å": 2.97, "mean_Å": 3.15}}, "charge_e": 0.12, "volume_Å³": 21.0, "moment_μB": 0.0, "atoms_near": "N 0.90 1.12 1.46; N -2.26 0.19 -0.47; N -0.03 -2.13 -1.08; Al -1.61 0.69 -2.31; N 0.35 -1.91 2.21; Ti -0.33 -2.88 0.64; N -0.41 2.23 -1.96; Ti 0.37 -0.07 3.00; Ti 1.50 1.88 -2.05; Al 0.55 -1.44 -2.76; Ti -0.32 2.50 2.03; Ti 2.75 0.86 1.69; N 1.60 0.06 -2.95; Al -1.75 -2.26 -1.95; N 3.27 -0.95 0.96; N -1.31 1.06 3.12; Ti -3.36 -1.15 0.30"}, "moving_most_across_the_top": "the guest", "at_the_end": {"neighbours": {"Al": {"count": 1, "shortest_Å": 3.05, "mean_Å": 3.05}, "N": {"count": 2, "shortest_Å": 2.04, "mean_Å": 2.04}, "Ti": {"count": 5, "shortest_Å": 2.66, "mean_Å": 3.13}}, "charge_e": 0.11, "volume_Å³": 21.1, "moment_μB": 0.0, "cell's_moment_μB": 0.2}, "jump_Å": 1.51, "neighbours_left_behind": 5, "other_atoms_that_moved_over_1_Å": ["N 1.1"], "band": [[0.0, 0.0], [0.4, 0.1], [0.8, 0.23], [1.4, -0.05], [1.5, -0.04], [1.5, -0.01], [1.5, 0.06], [1.5, -0.02]], "band's_warnings": ["neb_end_point"], "other_bands'_tops_eV": ["0.23"], "moved_with_spin": false, "rise_in_the_cell's_pressure_from_start_to_top_GPa": 0.03, "estimated_change_at_a_relaxed_volume_eV": {"barrier": 0.0}}, "notes_on_the_results": {"doubts": ["At the end, the guest lies over 1 Å from its place in the hop of the host's own atom."]}}, {"hop": 2, "cell": 1, "between_sites_of": "Ti", "no_binding": "Beside the vacancy the guest led to an arrangement that is lower for the host's own atom too, and that gain would count as binding.", "doubts": ["Some of these results are doubtful; see the notes after them."], "barrier_eV": {"r²SCAN": 1.07, "PBEsol": 0.9, "RPBE": 0.93}, "end_over_start_eV": {"r²SCAN": 0.35, "PBEsol": 0.23, "RPBE": 0.33}, "substitution_energy_eV": {"r²SCAN": 2.79, "PBEsol": 2.96, "RPBE": 2.53}, "barrier_of_the_host's_own_atom_eV": {"r²SCAN": 0.92, "PBEsol": 0.98, "RPBE": 0.81}, "log10_of_the_hop's_rate_per_s": {"100 °C": {"r²SCAN": -1.5, "PBEsol": 0.8, "RPBE": 0.4, "spread": 2.3}, "400 °C": {"r²SCAN": 5.1, "PBEsol": 6.4, "RPBE": 6.2, "spread": 1.3}}, "in_r²SCAN": {"with_no_vacancy": {"distance_from_the_site_Å": 0.4, "neighbours": {"Al": {"count": 2, "shortest_Å": 2.37, "mean_Å": 2.7}, "N": {"count": 2, "shortest_Å": 2.14, "mean_Å": 2.34}, "Ti": {"count": 5, "shortest_Å": 2.79, "mean_Å": 2.91}}, "charge_e": null, "moment_μB": 0.0}, "at_the_start": {"neighbours": {"Al": {"count": 2, "shortest_Å": 2.34, "mean_Å": 2.66}, "N": {"count": 2, "shortest_Å": 2.29, "mean_Å": 2.39}, "Ti": {"count": 4, "shortest_Å": 2.7, "mean_Å": 2.88}}, "charge_e": -0.87, "volume_Å³": 24.6, "moment_μB": 0.0, "cell's_moment_μB": 0.5, "atoms_near": "N -0.88 1.41 -1.58; Al -1.66 -1.57 0.51; N 1.07 0.53 2.18; Ti -0.74 -0.51 -2.54; Ti 1.21 -2.33 -0.81; Ti -0.72 0.92 2.65; N -1.52 2.13 1.35; Al 2.61 -0.31 1.39; N 1.19 -1.20 -2.60; Ti -0.84 3.05 -0.38; N 2.59 -1.92 0.44; N 1.91 2.33 -1.59"}, "at_the_top": {"neighbours": {"Al": {"count": 2, "shortest_Å": 2.88, "mean_Å": 2.92}, "N": {"count": 3, "shortest_Å": 2.24, "mean_Å": 2.3}, "Ti": {"count": 4, "shortest_Å": 2.61, "mean_Å": 2.89}}, "charge_e": -0.1, "volume_Å³": 21.0, "moment_μB": 0.0, "cell's_moment_μB": 0.2, "atoms_near": "N 0.83 1.98 -0.62; N 0.10 -1.58 -1.62; N -2.02 1.08 -0.71; Ti -1.85 -0.86 -1.62; Ti 0.10 -2.76 0.15; Ti -0.69 2.05 -1.88; Al 1.57 -0.66 2.33; Al 1.50 2.24 1.23; N 1.46 -2.26 1.39; N 0.08 0.18 3.20; Ti -1.89 2.67 0.54; N 2.73 0.79 1.73; Al -2.58 -1.87 1.42; Ti 0.36 -0.64 -3.46"}, "moving_most_across_the_top": "the guest", "at_the_end": {"neighbours": {"N": {"count": 2, "shortest_Å": 2.01, "mean_Å": 2.03}, "Ti": {"count": 5, "shortest_Å": 2.62, "mean_Å": 2.93}}, "charge_e": -0.03, "volume_Å³": 21.1, "moment_μB": 0.0, "cell's_moment_μB": 0.8}, "jump_Å": 2.61, "neighbours_left_behind": 6, "other_atoms_that_moved_over_1_Å": [], "band": [[0.0, 0.0], [0.2, 0.08], [0.7, 0.59], [1.0, 0.95], [1.5, 1.14], [1.8, 0.97], [2.3, 0.53], [2.6, 0.42], [2.6, 0.43], [2.6, 0.41]], "moved_with_spin": false, "rise_in_the_cell's_pressure_from_start_to_top_GPa": 0.28, "estimated_change_at_a_relaxed_volume_eV": {"barrier": 0.0}}, "notes_on_the_results": {"doubts": ["At the start, a host atom lies over 1 Å from its place in the hop of the host's own atom."]}}, {"hop": 3, "cell": 2, "between_sites_of": "Ti", "left_the_site": "With no vacancy beside it, the guest slid 1.1 Å off the site.", "no_binding": "The guest's places with and without the vacancy are 1.4 Å apart, so the difference between two sites might count as binding.", "doubts": ["At the start, the guest lies over 1 Å from its place in the hop of the host's own atom.", "Some of these results are doubtful; see the notes after them."], "barrier_eV": {"r²SCAN": 0.61, "PBEsol": 0.51, "RPBE": 0.54}, "end_over_start_eV": {"r²SCAN": 0.61, "PBEsol": 0.5, "RPBE": 0.53}, "substitution_energy_eV": {"r²SCAN": 2.78, "PBEsol": 3.0, "RPBE": 2.48}, "barrier_of_the_host's_own_atom_eV": {"r²SCAN": 0.62, "PBEsol": 0.72, "RPBE": 0.52}, "vacancy's_formation_energy_with_no_guest_eV": {"r²SCAN": 2.84, "PBEsol": 3.07, "RPBE": 2.36}, "log10_of_the_hop's_rate_per_s": {"100 °C": {"r²SCAN": 4.6, "PBEsol": 6.0, "RPBE": 5.5, "spread": 1.4}, "400 °C": {"r²SCAN": 8.6, "PBEsol": 9.3, "RPBE": 9.1, "spread": 0.7}}, "in_r²SCAN": {"with_no_vacancy": {"distance_from_the_site_Å": 1.1, "neighbours": {"Al": {"count": 1, "shortest_Å": 2.62, "mean_Å": 2.62}, "N": {"count": 2, "shortest_Å": 2.01, "mean_Å": 2.13}, "Ti": {"count": 7, "shortest_Å": 2.59, "mean_Å": 2.94}}, "charge_e": -0.03, "volume_Å³": 17.5, "moment_μB": 0.0, "cell's_moment_μB": 0.3}, "at_the_start": {"neighbours": {"Al": {"count": 1, "shortest_Å": 2.45, "mean_Å": 2.45}, "N": {"count": 3, "shortest_Å": 2.11, "mean_Å": 2.2}, "Ti": {"count": 4, "shortest_Å": 2.8, "mean_Å": 2.96}}, "charge_e": -0.11, "volume_Å³": 21.2, "moment_μB": 0.0, "cell's_moment_μB": 0.7, "atoms_near": "N 1.82 1.07 0.01; N -1.49 -1.42 0.52; N -1.04 2.10 -0.26; Al 0.97 1.25 1.87; Ti 2.74 -0.59 0.01; Ti -2.21 -1.40 -1.24; N -1.53 0.03 -2.48; Ti -0.24 -2.94 0.14; Ti -2.47 1.46 -1.39; N -0.64 1.82 2.77; N 2.74 -1.01 -1.83; Ti 2.64 1.32 -1.91; N -0.97 -2.85 -1.83; N 1.31 -0.12 3.27"}, "at_the_top": {"neighbours": {"Al": {"count": 1, "shortest_Å": 2.97, "mean_Å": 2.97}, "N": {"count": 3, "shortest_Å": 2.11, "mean_Å": 2.19}, "Ti": {"count": 7, "shortest_Å": 2.85, "mean_Å": 3.09}}, "charge_e": 0.14, "volume_Å³": 20.1, "moment_μB": 0.0, "cell's_moment_μB": 0.4, "atoms_near": "N 1.75 0.75 0.89; N -1.52 -0.23 -1.59; N -1.11 1.89 0.53; N -1.61 -1.74 1.36; Ti -2.28 -1.66 -0.40; Ti -2.55 1.22 -0.59; N 1.11 1.66 -2.15; Ti 2.52 1.05 -1.10; Al 0.91 1.03 2.63; Ti 2.78 -0.82 0.84; N 2.72 -1.27 -1.00; Ti -0.70 -1.82 -2.55; Ti -0.98 1.06 -3.05; Ti -0.36 -3.21 0.97; N -1.07 -3.13 -1.01"}, "moving_most_across_the_top": "the guest", "at_the_end": {"neighbours": {"N": {"count": 3, "shortest_Å": 2.11, "mean_Å": 2.17}, "Ti": {"count": 6, "shortest_Å": 2.87, "mean_Å": 3.01}}, "charge_e": 0.16, "volume_Å³": 19.9, "moment_μB": 0.0, "cell's_moment_μB": 0.4}, "jump_Å": 1.0, "neighbours_left_behind": 3, "other_atoms_that_moved_over_1_Å": [], "band": [[0.0, 0.0], [0.1, 0.01], [0.1, 0.06], [0.2, 0.15], [0.4, 0.27], [0.5, 0.44], [0.6, 0.55], [0.7, 0.59], [0.8, 0.61], [0.9, 0.61], [1.0, 0.61]], "other_bands'_tops_eV": ["0.61 (to no well)"], "moved_with_spin": false, "rise_in_the_cell's_pressure_from_start_to_top_GPa": 0.12, "estimated_change_at_a_relaxed_volume_eV": {"barrier": 0.0}}, "notes_on_the_results": {"doubts": ["The end lies under 0.05 eV below the top, on the band or in the single points, so the guest may fall straight back."]}}, {"hop": 4, "cell": 3, "between_sites_of": "Ti", "no_barrier": "The guest hardly rests at its start, as its path rises by under 0.05 eV, on the band or in the single points.", "no_binding": "The guest's places with and without the vacancy are 1.9 Å apart, so the difference between two sites would count as binding.", "substitution_energy_eV": {"r²SCAN": 3.97, "PBEsol": 4.03, "RPBE": 3.62}, "barrier_of_the_host's_own_atom_eV": {"r²SCAN": 0.59, "PBEsol": 0.45, "RPBE": 0.56}, "vacancy's_formation_energy_with_no_guest_eV": {"r²SCAN": 2.75, "PBEsol": 3.31, "RPBE": 2.3}, "in_r²SCAN": {"with_no_vacancy": {"distance_from_the_site_Å": 0.5, "neighbours": {"Al": {"count": 3, "shortest_Å": 2.45, "mean_Å": 2.72}, "N": {"count": 4, "shortest_Å": 2.11, "mean_Å": 2.26}, "Ti": {"count": 3, "shortest_Å": 2.64, "mean_Å": 2.84}}, "charge_e": 0.09, "volume_Å³": 16.0, "moment_μB": 0.0, "cell's_moment_μB": 1.7}, "at_the_start": {"neighbours": {"Al": {"count": 1, "shortest_Å": 3.0, "mean_Å": 3.0}, "N": {"count": 4, "shortest_Å": 2.06, "mean_Å": 2.29}, "Ti": {"count": 4, "shortest_Å": 2.66, "mean_Å": 3.04}}, "charge_e": 0.3, "volume_Å³": 19.2, "moment_μB": 0.0, "cell's_moment_μB": 0.4, "atoms_near": "N 1.66 1.19 0.29; N -1.40 -1.47 -0.53; N 0.27 0.31 2.45; N -1.01 2.21 -0.57; Ti -0.56 -0.80 -2.48; N 1.26 -1.97 -1.68; Ti 0.90 2.78 -0.46; Al 1.32 1.77 2.04; Ti -0.18 -2.97 -1.16; Al -3.02 -0.69 -0.85; Ti 3.14 0.82 -0.75; Ti -1.96 -2.61 1.13; Ti 1.31 -1.15 3.00; N -0.22 -3.40 0.72"}}}], "run_times": ["r²SCAN relaxations and elastic bands in our DFT code, for a hop into a vacancy, 4 runs (119 atoms): 36 to 44 s each on one H200.", "searches for lower electronic states, and single points in r²SCAN, PBEsol and RPBE, in our DFT code, 6 runs (119 to 120 atoms): 34 to 154 s each on one H200.", "a search for paths on the learned potential PET-MAD-S 1.6, 4 runs (119 atoms): 75 to 448 s each on 4 vCPUs (AMD EPYC, Intel Xeon).", "r²SCAN relaxations and elastic bands in our DFT code, for a hop into a vacancy, 4 runs (119 atoms): 31 to 68 s each on one H100.", "searches for lower electronic states, and single points in r²SCAN, PBEsol and RPBE, in our DFT code, 9 runs (119 to 120 atoms): 36 to 177 s each on one H100.", "r²SCAN relaxations in our DFT code, of a guest on the host's site, 4 runs (120 atoms): 174 to 756 s each on 8 vCPUs (AMD EPYC, Intel Xeon).", "r²SCAN relaxation of an element's crystal in our DFT code, 2 runs (1 to 2 atoms): 9 to 12 s each on 8 vCPUs (AMD EPYC).", "PBEsol relaxation of an element's crystal in our DFT code, 2 runs (1 to 2 atoms): 8 to 9 s each on 8 vCPUs (AMD EPYC).", "RPBE relaxation of an element's crystal in our DFT code, 2 runs (1 to 2 atoms): 8 s each on 8 vCPUs (AMD EPYC)."]}